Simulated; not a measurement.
{"formula": "WRh3Pt", "space_group": "P-1", "property": "electric field gradients and quadrupole couplings", "method": {"name": "r²SCAN", "program": "dft", "known_error": "These runs use's own PAW data, which differ from the ground state's."}, "notes": ["The gradients are for atoms at rest. Vzz is the tensor's principal value of largest size. A site's number counts its element's sites in the structure's order.", "Spin–orbit coupling is left out, which can move the gradients at and beside W and Pt. In our tests it moved some heavy elements' by next to nothing, and Bi's in Bi₂Se₃ by over half.", "We haven't compared a gradient at W and Pt with measurement, so the known error doesn't cover it."], "caution": "Some of these results are doubtful; see the notes after them.", "structure": {"cell": {"a": 4.729, "b": 5.445, "c": 6.124, "alpha": 102.81, "beta": 97.5, "gamma": 106.99}, "sites": [["W", "2i", 0.1089, 0.4452, 0.2078], ["Rh", "2i", 0.0912, 0.9397, 0.1945], ["Rh", "2i", 0.2979, 0.3544, 0.6022], ["Rh", "2i", 0.4807, 0.7372, 0.9937], ["Pt", "2i", 0.2946, 0.8488, 0.6029]], "relaxed_in": "r²SCAN", "starting_structure": "a calculated one from the Alexandria database"}, "values": {"sites": {"W": {"Vzz_1e21_V_per_m2": 7.51, "asymmetry": 0.27}, "Rh1": {"Vzz_1e21_V_per_m2": 1.14, "asymmetry": 0.87}, "Rh2": {"Vzz_1e21_V_per_m2": -2.27, "asymmetry": 0.82}, "Rh3": {"Vzz_1e21_V_per_m2": -1.99, "asymmetry": 0.64}, "Pt": {"Vzz_1e21_V_per_m2": -2.78, "asymmetry": 0.8, "Vzz_axis": "at 68° to its shortest bond (to W)"}}}, "ground_state": {"method": "r²SCAN", "program": "dft", "energy_above_hull_meV_per_atom": 78, "magnetic_order": "none"}, "notes_on_the_results": {"notes": ["By Löwdin's projections in the DFT code, Pt's d orbitals hold 8.86 electrons, and dxy + dx²−y² − (dxz + dyz)/2 − dz² is −0.01, with z along the axis of Vzz. These counts move charge from anions to cations, so they compare only between sites with like neighbours, and to about 0.03 electron. A positive imbalance makes Vzz more positive, but uneven p orbitals, which aren't counted, often outweigh it.", "The gradient at Pt is what is left of large parts that cancel.", "At W, Rh1, Rh2 and Rh3, a coarser mesh of k-points may change the gradient by up to a quarter, or by 0.04 × 10²¹ V/m² where it is small.", "Where the asymmetry is near 1, Vzz's sign and axis say little."]}, "run_times": {"this_property": ["r²SCAN single point with electric field gradients (10 atoms, 2,856 k-points): 2.8 min on 16 vCPUs (Intel Xeon).", "r²SCAN single point with electric field gradients on a coarser k-mesh as a check (10 atoms, 1,386 k-points): 75 s on 16 vCPUs (Intel Xeon).", "r²SCAN single point (10 atoms, 616 k-points): 48 s on 16 vCPUs (Intel Xeon).", "Together these used 77 vCPU-minutes."]}}